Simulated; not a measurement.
{"formula": "TiNiRhIn", "space_group": "F-43m", "property": "magnetic ground state among collinear orders", "method": {"name": "r²SCAN", "program": "dft", "known_error": "On metals of V to Ni other than oxides and halides in our tests, it told rightly whether a magnet has a net moment or is an antiferromagnet in 82 of 96, made strong magnets' net moments 14% too large on average, and gave moments to 13 of 22 that have no magnetic order. Its competing phases and elements may have used any of our builds. Put on one zero, their energies agreed within 0.13 meV per atom in nine of ten, but about one magnetic run in fifty ended in another state."}, "notes": ["The moments are spins alone, and a site's is that within a sphere whose radius is about 0.4 of its atom's shortest bond.", "Plain r²SCAN's moments in the antiferromagnetic metals that we tested were about right where the measured ones are large, but 1 to 2 μB too high where those are about 2 μB or less. Plain r²SCAN also gives moments, small or large, to many metals that have no magnetic order."], "caution": "Some of these results are doubtful; see the notes after them.", "values": {"magnetic_order": "antiferromagnetic", "kind_of_order_is_decided_in_this_method": true, "net_moment_μB_per_formula_unit": 0.0, "site_moments_μB": {"Ti": [0.06, -0.06], "Ni": [0.56, -0.56], "Rh": [0.03, -0.03]}, "list_of_orders": [{"order": "the ground state's order (spins opposed in half of the Ni–Ni pairs at 4.38 Å)", "energy_meV_per_magnetic_atom": -30}, {"order": "parallel spins (0.1 μB on Ni)", "energy_meV_per_magnetic_atom": -1.2}, {"order": "no moments", "energy_meV_per_magnetic_atom": 0}]}, "structure": {"cell": {"a": 6.198}, "sites": [["Ti", "4a", 0, 0, 0], ["Ni", "4c", 0.25, 0.25, 0.25], ["Rh", "4d", 0.75, 0.75, 0.75], ["In", "4b", 0.5, 0.5, 0.5]], "relaxed_in": "r²SCAN", "starting_structure": "a calculated one from the Open Quantum Materials Database"}, "ground_state": {"method": "r²SCAN", "program": "dft", "energy_above_hull_meV_per_atom": 67}, "notes_on_the_results": {"notes": ["By their coarse meshes of k-points, the list's energies can be several meV off.", "Spins are opposed in half of the Ni–Ni pairs at 4.38 Å and in all at 6.20 Å. The spins form alternating (111) layers, 3.6 Å apart.", "This is the lowest state found from nine collinear starts. The list's distances and energies, per Ni, are from rougher runs with fewer k-points, on the structure relaxed from parallel spins. With the full k-points, and relaxed only where that promised a gain, this state lies 27 meV per Ni below the state without moments. Relaxing this order promised next to no gain, so its structure is the one to which the parallel start relaxed."]}}